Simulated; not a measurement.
{"material": "amorphous As₃₀Ge₁₁Te₄₃S₁₆", "nominal_atomic_percent": {"As": 30.0, "Ge": 11.0, "S": 16.0, "Te": 43.0}, "how_its_cells_were_made": "A learned potential (a NEP) cooled 6 melts of about 100 atoms (starting temperature 1200 K) at 0.7 K/ps, under 0.3 GPa, and another, PET-MAD, annealed them. VASP, in r²SCAN+rVV10 without spin, then relaxed each glass's atoms and volume at 0 K. The melts were cooled under a load, which was chosen to bring six trial glasses near their measured densities. So fast a quench leaves more disorder than a real glass has, and the composition may really crystallise or unmix.", "cell": "Number 4 of 6. One cell's values scatter about the glass's.", "atoms_in_the_cell": {"As": 30, "Ge": 11, "S": 16, "Te": 43}, "structure": {"method": "A learned potential's quench, last relaxed in r²SCAN+rVV10 by our DFT code.", "cubic_cell_side_angstrom": 14.589, "positions_angstrom": {"As": [[5.72, 10.26, 1.05], [0.32, 10.33, 11.54], [9.48, 8.61, 11.19], [10.65, 4.94, 7.57], [13.22, 3.06, 0.28], [11.24, 5.88, 0.55], [3.11, 12.04, 5.67], [1.02, 1.8, 2.84], [7.88, 7.99, 9.41], [4.58, 10.05, 6.17], [0.59, 4.08, 3.72], [0.17, 10.46, 7.12], [1.28, 13.59, 11.49], [4.47, 2.75, 4.93], [2.04, 11.99, 7.96], [7.82, 9.7, 12.72], [5.26, 2.65, 9.3], [8.57, 13.25, 0.82], [0.28, 7.97, 12.34], [1.19, 9.96, 4.85], [6.69, 0.66, 12.67], [11.69, 13.01, 8.05], [9.97, 0.56, 1.67], [5.81, 12.0, 2.81], [9.93, 13.91, 5.51], [14.09, 11.29, 13.76], [2.83, 14.19, 13.33], [13.61, 5.29, 10.02], [8.29, 12.19, 3.04], [7.34, 8.73, 2.16]], "Ge": [[6.93, 5.39, 5.89], [1.52, 1.09, 10.13], [11.06, 1.39, 13.1], [3.51, 0.92, 6.28], [2.49, 4.2, 5.28], [12.4, 13.16, 11.61], [8.25, 8.03, 14.51], [0.43, 2.22, 6.95], [6.2, 6.64, 11.98], [9.67, 7.2, 7.87], [4.07, 3.35, 11.39]], "S": [[4.64, 13.71, 5.56], [1.91, 3.83, 7.43], [7.35, 5.9, 10.19], [1.37, 0.53, 5.79], [5.92, 8.85, 11.87], [14.25, 1.48, 8.9], [0.17, 11.38, 3.35], [14.08, 14.18, 12.74], [1.85, 3.03, 11.19], [13.32, 12.79, 9.59], [12.82, 2.78, 12.66], [11.92, 11.35, 12.81], [10.72, 0.03, 11.33], [9.09, 10.14, 2.51], [11.71, 0.14, 0.25], [7.27, 6.08, 13.85]], "Te": [[13.67, 6.61, 7.63], [11.47, 13.78, 3.39], [3.82, 0.4, 8.88], [2.62, 11.82, 14.56], [3.72, 5.92, 11.63], [4.84, 13.44, 11.84], [10.9, 8.36, 14.49], [10.88, 6.21, 3.16], [13.33, 12.6, 6.07], [1.93, 12.89, 2.62], [7.58, 12.01, 10.32], [3.28, 7.41, 0.1], [12.56, 7.04, 11.56], [10.04, 10.75, 9.79], [5.24, 2.62, 13.58], [7.4, 1.74, 10.35], [13.85, 5.6, 0.47], [13.26, 3.13, 5.31], [11.82, 8.71, 7.96], [5.76, 5.57, 3.02], [8.5, 7.47, 5.57], [7.87, 0.68, 4.63], [8.38, 3.67, 7.51], [7.57, 3.7, 1.81], [2.87, 10.19, 11.94], [6.12, 14.09, 1.2], [1.17, 2.42, 0.26], [11.98, 8.65, 3.65], [9.03, 2.79, 13.56], [1.57, 8.14, 8.44], [11.21, 4.2, 9.99], [8.67, 3.33, 4.4], [3.78, 10.11, 8.79], [3.56, 9.23, 2.17], [7.11, 13.21, 7.91], [11.03, 0.97, 7.29], [7.0, 10.94, 6.32], [3.42, 6.64, 5.14], [14.57, 7.75, 4.21], [4.83, 6.3, 7.46], [14.19, 8.82, 0.14], [3.46, 4.98, 1.5], [3.67, 1.69, 2.72]]}}, "density": {"method": "The volume that VASP's r²SCAN+rVV10 gave after the learned potential's quench.", "known_error": "It was about 4% under the measured density in 32 chalcogenide glasses and films.", "g_per_cm3": 4.84}, "thermal_conductivity": {"method": "Calculated by the harmonic theory of Allen and Feldman, in r²SCAN+rVV10 without spin, by our plane-wave PAW DFT code. That relaxed the cell's atoms again at its volume, to 0.003 eV/Å, and found its force constants by perturbation theory, at 300 eV and Γ. They were interpolated to 4×4×4 wavevectors. The long-ranged forces of the Born charges are left out in this cell, where the filled and empty levels at that k-point, which may be a defect's, lie within 0.5 eV, and the levels there are smeared by 0.05 eV. A mode's diffusivity sums its couplings to the others by the heat flux, and we gave that sum's delta function a Gaussian's standard deviation of 0.37 meV, which is four spacings of the lower half of the modes. The modes have Bose–Einstein statistics, and the structure is frozen at every temperature. Anharmonicity, the long free paths of sound waves, any electrons' heat and a film's interfaces are left out.", "known_error": "It usually reads low, and it failed its check on changes. For about 35 chalcogenide glasses and films at room temperature, it gave a median of about 0.75 of the measured value, and 0.6 to 1.15 for eight in ten. Most bulk selenides read about 0.7, as did Ge₂Sb₂Te₅, the best-measured film, while one laboratory's films and two Te-rich glasses mostly read high. It followed the changes among bulk Ge–Ga–Se glasses, but among like tellurides it did worse than assuming none. Other temperatures are unchecked, and many such glasses soften or crystallise below 600 K.", "at_300_k_w_per_m_k": 0.126, "along_x_y_and_z_at_300_k_w_per_m_k": [0.123, 0.121, 0.135], "by_temperature_w_per_m_k": {"100 K": 0.118, "150 K": 0.123, "200 K": 0.125, "250 K": 0.126, "300 K": 0.126, "400 K": 0.127, "500 K": 0.127, "600 K": 0.127}}, "run_times": ["r²SCAN+rVV10 relaxation, perturbation theory and Allen–Feldman sums in our DFT code (100 atoms): 867 s on 16 vCPUs (AMD EPYC)."]}